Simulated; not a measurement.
{"formula": "BaTeS3", "space_group": "Pnma", "property": "infrared spectrum", "method": {"name": "r²SCAN+rVV10, from the harmonic vibrations at Γ and the Born charges, with the response to a field in r²SCAN", "program": "dft", "known_error": "In our tests of r²SCAN on 200 measured infrared and Raman lines of 41 crystals, half of the frequencies were within 1.6% and nine in ten within 7%, soft ones worst, but no intensity was compared with a measurement."}, "notes": ["By symmetry, the optical modes are 9Ag + 6B1g + 9B2g + 6B3g, seen in Raman spectra alone; 8B1u + 5B2u + 8B3u, seen in infrared spectra alone; and 6Au, seen in neither.", "Only a few kinds of bond are examined in naming a mode's motion, so it may also stretch others.", "The lines are at their harmonic, transverse frequencies. Stability away from Γ wasn't calculated. Intensities are areas, averaged over directions and for a mole of the formula as it's written. A relative one has the largest as 100, and is null where symmetry forbids the line. Brackets give the direction of the field that is absorbed. Only the main shares of the kinetic energy are given.", "The values leave out spin–orbit coupling.", "The remaining notes are on the crystal's structure and ground state.", "The gap in r²SCAN+rVV10 is typically 20 to 30% too narrow, by our tests."], "values": {"infrared_active_lines": 21, "strongest_line_cm-1": 191, "its_intensity_km_per_mol": 411, "total_intensity_km_per_mol": 1388, "highest_polar_longitudinal_frequency_cm-1": 371, "lines": [{"frequency_cm-1": 45, "symmetry": "B1g", "relative_intensity": null, "raman_active": true, "kinetic_energy": "Ba 47%, Te 38%"}, {"frequency_cm-1": 46, "symmetry": "B2u (∥ b)", "relative_intensity": 10, "raman_active": false, "kinetic_energy": "S 61%, Ba 30%"}, {"frequency_cm-1": 48, "symmetry": "Au", "relative_intensity": null, "raman_active": false, "kinetic_energy": "Ba 88%"}, {"frequency_cm-1": 49, "symmetry": "B3g", "relative_intensity": null, "raman_active": true, "kinetic_energy": "Ba 83%"}, {"frequency_cm-1": 54, "symmetry": "Ag", "relative_intensity": null, "raman_active": true, "kinetic_energy": "Ba 67%, Te 21%"}, {"frequency_cm-1": 61, "symmetry": "Ag", "relative_intensity": null, "raman_active": true, "kinetic_energy": "Te 39%, S 33%, Ba 28%"}, {"frequency_cm-1": 64, "symmetry": "B2g", "relative_intensity": null, "raman_active": true, "kinetic_energy": "Ba 82%"}, {"frequency_cm-1": 64, "symmetry": "B1u (∥ c)", "relative_intensity": 2, "raman_active": false, "kinetic_energy": "Ba 91%"}, {"frequency_cm-1": 66, "symmetry": "Au", "relative_intensity": null, "raman_active": false, "kinetic_energy": "S 77%, Te 22%"}, {"frequency_cm-1": 66, "symmetry": "B3g", "relative_intensity": null, "raman_active": true, "kinetic_energy": "Te 53%, S 40%", "motion": "shifts TeS₃ groups"}, {"frequency_cm-1": 73, "symmetry": "Ag", "relative_intensity": null, "raman_active": true, "kinetic_energy": "Ba 64%, Te 29%"}, {"frequency_cm-1": 75, "symmetry": "Ag", "relative_intensity": null, "raman_active": true, "kinetic_energy": "Te 55%, Ba 25%, S 20%", "motion": "shifts TeS₃ groups"}, {"frequency_cm-1": 75, "symmetry": "B1g", "relative_intensity": null, "raman_active": true, "kinetic_energy": "Ba 51%, Te 26%, S 23%"}, {"frequency_cm-1": 76, "symmetry": "B3u (∥ a)", "relative_intensity": 2, "raman_active": false, "kinetic_energy": "Ba 60%, Te 33%"}, {"frequency_cm-1": 78, "symmetry": "B2g", "relative_intensity": null, "raman_active": true, "kinetic_energy": "Te 55%, Ba 26%, S 19%", "motion": "shifts TeS₃ groups"}, {"frequency_cm-1": 79, "symmetry": "Au", "relative_intensity": null, "raman_active": false, "kinetic_energy": "S 53%, Te 45%", "motion": "turns TeS₃ groups"}, {"frequency_cm-1": 83, "symmetry": "B1u (∥ c)", "relative_intensity": 10, "raman_active": false, "kinetic_energy": "Ba 56%, Te 32%"}, {"frequency_cm-1": 85, "symmetry": "B2g", "relative_intensity": null, "raman_active": true, "kinetic_energy": "Ba 78%"}, {"frequency_cm-1": 90, "symmetry": "B2u (∥ b)", "relative_intensity": 8, "raman_active": false, "kinetic_energy": "S 52%, Ba 30%, Te 18%"}, {"frequency_cm-1": 91, "symmetry": "B3u (∥ a)", "relative_intensity": 2, "raman_active": false, "kinetic_energy": "Te 51%, Ba 32%, S 17%"}, {"frequency_cm-1": 92, "symmetry": "B3g", "relative_intensity": null, "raman_active": true, "kinetic_energy": "S 82%", "motion": "turns TeS₃ groups"}, {"frequency_cm-1": 93, "symmetry": "B3u (∥ a)", "relative_intensity": 0, "raman_active": false, "kinetic_energy": "Ba 52%, Te 28%, S 19%"}, {"frequency_cm-1": 111, "symmetry": "Au", "relative_intensity": null, "raman_active": false, "kinetic_energy": "S 89%", "motion": "turns TeS₃ groups"}, {"frequency_cm-1": 115, "symmetry": "B1g", "relative_intensity": null, "raman_active": true, "kinetic_energy": "S 99%", "motion": "turns TeS₃ groups"}, {"frequency_cm-1": 119, "symmetry": "B3g", "relative_intensity": null, "raman_active": true, "kinetic_energy": "S 97%", "motion": "turns TeS₃ groups"}, {"frequency_cm-1": 119, "symmetry": "B1u (∥ c)", "relative_intensity": 0, "raman_active": false, "kinetic_energy": "Te 72%, S 27%", "motion": "shifts TeS₃ groups"}, {"frequency_cm-1": 121, "symmetry": "B2g", "relative_intensity": null, "raman_active": true, "kinetic_energy": "Te 59%, S 30%", "motion": "shifts TeS₃ groups"}, {"frequency_cm-1": 125, "symmetry": "B3u (∥ a)", "relative_intensity": 0, "raman_active": false, "kinetic_energy": "S 86%", "motion": "turns TeS₃ groups"}, {"frequency_cm-1": 136, "symmetry": "B1g", "relative_intensity": null, "raman_active": true, "kinetic_energy": "S 91%", "motion": "turns TeS₃ groups"}, {"frequency_cm-1": 139, "symmetry": "Ag", "relative_intensity": null, "raman_active": true, "kinetic_energy": "S 87%", "motion": "turns TeS₃ groups"}, {"frequency_cm-1": 139, "symmetry": "B2u (∥ b)", "relative_intensity": 17, "raman_active": false, "kinetic_energy": "S 88%", "motion": "turns TeS₃ groups"}, {"frequency_cm-1": 151, "symmetry": "B1u (∥ c)", "relative_intensity": 31, "raman_active": false, "kinetic_energy": "S 83%", "motion": "turns TeS₃ groups"}, {"frequency_cm-1": 162, "symmetry": "Au", "relative_intensity": null, "raman_active": false, "kinetic_energy": "S 87%", "motion": "bends TeS₃ groups"}, {"frequency_cm-1": 166, "symmetry": "B2u (∥ b)", "relative_intensity": 1, "raman_active": false, "kinetic_energy": "S 98%", "motion": "bends TeS₃ groups"}, {"frequency_cm-1": 170, "symmetry": "B2g", "relative_intensity": null, "raman_active": true, "kinetic_energy": "S 98%", "motion": "turns TeS₃ groups"}, {"frequency_cm-1": 173, "symmetry": "B3g", "relative_intensity": null, "raman_active": true, "kinetic_energy": "S 88%", "motion": "bends TeS₃ groups"}, {"frequency_cm-1": 174, "symmetry": "B1u (∥ c)", "relative_intensity": 0, "raman_active": false, "kinetic_energy": "S 94%", "motion": "bends TeS₃ groups"}, {"frequency_cm-1": 180, "symmetry": "Ag", "relative_intensity": null, "raman_active": true, "kinetic_energy": "S 87%", "motion": "bends TeS₃ groups"}, {"frequency_cm-1": 181, "symmetry": "B1g", "relative_intensity": null, "raman_active": true, "kinetic_energy": "S 98%", "motion": "bends TeS₃ groups"}, {"frequency_cm-1": 188, "symmetry": "B2g", "relative_intensity": null, "raman_active": true, "kinetic_energy": "S 94%", "motion": "bends TeS₃ groups"}, {"frequency_cm-1": 190, "symmetry": "B3u (∥ a)", "relative_intensity": 0, "raman_active": false, "kinetic_energy": "S 92%", "motion": "bends TeS₃ groups"}, {"frequency_cm-1": 191, "symmetry": "Ag", "relative_intensity": null, "raman_active": true, "kinetic_energy": "S 82%, Te 17%", "motion": "bends TeS₃ groups"}, {"frequency_cm-1": 191, "symmetry": "B3u (∥ a)", "relative_intensity": 100, "raman_active": false, "kinetic_energy": "S 76%, Te 19%", "motion": "bends TeS₃ groups"}, {"frequency_cm-1": 220, "symmetry": "B2g", "relative_intensity": null, "raman_active": true, "kinetic_energy": "S 84%", "motion": "bends TeS₃ groups"}, {"frequency_cm-1": 222, "symmetry": "B1u (∥ c)", "relative_intensity": 0, "raman_active": false, "kinetic_energy": "S 86%", "motion": "bends TeS₃ groups"}, {"frequency_cm-1": 319, "symmetry": "Au", "relative_intensity": null, "raman_active": false, "kinetic_energy": "S 81%, Te 18%", "motion": "stretches Te–S antisymmetrically"}, {"frequency_cm-1": 323, "symmetry": "B3g", "relative_intensity": null, "raman_active": true, "kinetic_energy": "S 80%, Te 20%", "motion": "stretches Te–S antisymmetrically"}, {"frequency_cm-1": 328, "symmetry": "Ag", "relative_intensity": null, "raman_active": true, "kinetic_energy": "S 80%, Te 20%", "motion": "stretches Te–S antisymmetrically"}, {"frequency_cm-1": 334, "symmetry": "B2u (∥ b)", "relative_intensity": 73, "raman_active": false, "kinetic_energy": "S 75%, Te 25%", "motion": "stretches Te–S antisymmetrically"}, {"frequency_cm-1": 335, "symmetry": "B1g", "relative_intensity": null, "raman_active": true, "kinetic_energy": "S 75%, Te 24%", "motion": "stretches Te–S antisymmetrically"}, {"frequency_cm-1": 336, "symmetry": "B1u (∥ c)", "relative_intensity": 64, "raman_active": false, "kinetic_energy": "S 76%, Te 24%", "motion": "stretches Te–S antisymmetrically"}, {"frequency_cm-1": 341, "symmetry": "B3u (∥ a)", "relative_intensity": 0, "raman_active": false, "kinetic_energy": "S 84%, Te 16%", "motion": "stretches Te–S antisymmetrically"}, {"frequency_cm-1": 360, "symmetry": "B2g", "relative_intensity": null, "raman_active": true, "kinetic_energy": "S 80%, Te 19%", "motion": "stretches Te–S"}, {"frequency_cm-1": 361, "symmetry": "B3u (∥ a)", "relative_intensity": 16, "raman_active": false, "kinetic_energy": "S 92%", "motion": "stretches Te–S symmetrically"}, {"frequency_cm-1": 366, "symmetry": "Ag", "relative_intensity": null, "raman_active": true, "kinetic_energy": "S 92%", "motion": "stretches Te–S symmetrically"}, {"frequency_cm-1": 367, "symmetry": "B2g", "relative_intensity": null, "raman_active": true, "kinetic_energy": "S 83%, Te 17%", "motion": "stretches Te–S"}, {"frequency_cm-1": 371, "symmetry": "B1u (∥ c)", "relative_intensity": 0, "raman_active": false, "kinetic_energy": "S 87%", "motion": "stretches Te–S symmetrically"}]}, "structure": {"cell": {"a": 7.435, "b": 6.912, "c": 10.981}, "sites": [["Ba", "4c", 0.245, 0.25, 0.0869], ["Te", "4c", 0.4767, 0.25, 0.7552], ["S", "4c", 0.1309, 0.25, 0.5556], ["S", "8d", 0.1232, 0.514, 0.8416]], "relaxed_in": "r²SCAN+rVV10", "starting_structure": "a calculated one from the Materials Project"}, "ground_state": {"method": "r²SCAN+rVV10", "program": "dft", "energy_above_hull_meV_per_atom": 0, "magnetic_order": "none"}, "notes_on_the_results": {"notes": ["The Born charges, as means over directions and each element's atoms, are 2.84 for Ba, 2.73 for Te and −1.86 for S. A line's dipole needn't follow from the mean Born charges, since their principal values run from −2.50 to −1.00 for S."]}, "run_times": {"this_property": ["r²SCAN+rVV10 finite-difference Γ-point phonons with their ground state (20 atoms, 36 k-points): 2.5 min on 16 vCPUs (AMD EPYC).", "r²SCAN DFPT permittivity and Born charges with their ground state (20 atoms, 36 k-points, 75-point k-mesh for the density and further k-points of its own for the field's response): 75 s on 16 vCPUs (AMD EPYC).", "Together these used 60 vCPU-minutes."]}}